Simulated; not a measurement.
{"material": "amorphous B₆₆Zr₂₂Si₁₂ oxynitride with 17% N", "family": "silicate glasses and oxynitrides", "design": {"base": "B", "second": "Si", "second_percent": 12, "third": "Zr", "third_percent": 22, "fourth": null, "fourth_percent": 0, "nitrogen": 17}, "nominal_atomic_percent": {"B": 25.99, "N": 10.3, "O": 50.31, "Si": 4.73, "Zr": 8.66}, "method": "One cell of this glass, which learned potentials quenched from the melt and DFT then relaxed. One cell's values scatter about the glass's. Springs kept the hot anions from pairing. So fast a quench leaves more disorder than a real glass has, and the composition may really crystallise or unmix. VASP then calculated the cells in r²SCAN+rVV10 at one k-point, without spin. A cell counts as relaxed if no force is over 0.15 eV/Å. A learned potential proposes how the ions follow a strain or a field, and directions in which it slides are pinned. That can leave one cell's modulus a fifth too high. The moduli are Voigt's averages, an upper bound. Neighbours are counted within 1.32 times the cation's usual distance to its three nearest anions, and their means are over the cations. The mean bond length averages each kind of bond's median. The formation energy is from the elements' crystals and molecules, whose runs had their own cutoff and k-meshes, with no correction. The electrons' responses are plain r²SCAN's. The spectrum is of independent electrons on a finer mesh, with the empty bands raised by HSE06's shift. Tauc's line is fitted where α is 30,000 to 200,000 per cm, and no gap is given where it ends well below the cells' lowest transitions. The index is at 633 nm, from ε∞ in a finite field, with that spectrum's dispersion.", "check_against_measurements": {"summary": "Against measurements on dense films and bulk glasses of oxides and oxynitrides, this method's mean error, and its root-mean-square error in a change, were: density 1% low and 5% (45 cases); Young's modulus 18% low and 21% (29 cases); index 1% high and 3% (34 cases); dielectric constant κ 3% low and 37% (76 cases); Tauc gap 13% low and 23% (31 cases, and 1 with no value). Over amorphous materials of all sorts, they were 1% high and 2% for 50 bond lengths, and 1% high and 13% for 53 coordination numbers. No formation energy or thermal conductivity was compared.", "properties": {"density": {"bar": "met", "least_change_taken_as_resolved": "12%"}, "Young's modulus": {"bar": "missed, with an error in a change of 21% (23% among films), against a bar of 11% and 64% for predicting no change", "least_change_taken_as_resolved": "26%"}, "refractive index": {"bar": "missed, with an error in a change of 4.1% among films, against a bar of 3.5% and 19% for predicting no change", "least_change_taken_as_resolved": "7%"}, "dielectric constant κ": {"bar": "missed, with an error in a change of 37% (45% among films), against a bar of 15% and 90% for predicting no change", "least_change_taken_as_resolved": "57%"}, "Tauc gap": {"bar": "missed, with an error in a change of 23%, against a bar of 9% and 39% for predicting no change", "least_change_taken_as_resolved": "26%"}, "mean bond length": {"bar": "missed, with an error in a change of 2.7% among films, against a bar of 2% and 22% for predicting no change", "least_change_taken_as_resolved": "4%"}, "mean coordination number": {"bar": "missed, with an error in a change of 13% (15% among films), against a bar of 10% and 69% for predicting no change", "least_change_taken_as_resolved": "17%"}}}, "caution": "Some of these results are doubtful; see the notes after them.", "atoms_in_the_cell": {"B": 27, "N": 11, "O": 52, "Si": 5, "Zr": 9}, "density_g_per_cm3": 3.044, "youngs_modulus_gpa": 91.156, "mean_coordination": 3.854, "mean_bond_length_angstrom": 1.686, "formation_energy_ev_per_atom": -2.487, "bulk_modulus_gpa": 64.492, "shear_modulus_gpa": 36.046, "failures": [], "structure_from_the_learned_potential": {"cubic_cell_side_angstrom": 10.695, "positions_angstrom": {"B": [[2.662, 2.648, 8.339], [4.443, 8.2, 9.563], [5.488, 8.31, 4.509], [2.662, 0.992, 6.342], [3.525, 6.795, 0.839], [4.169, 10.387, 4.825], [3.7, 4.446, 4.682], [9.648, 7.673, 2.771], [4.646, 10.471, 10.116], [0.186, 4.73, 4.568], [1.282, 4.564, 8.703], [1.146, 10.125, 1.832], [7.242, 6.184, 9.071], [0.472, 0.294, 6.143], [6.433, 3.422, 0.92], [4.888, 3.347, 9.207], [2.429, 6.407, 5.627], [6.572, 10.072, 5.633], [5.408, 5.219, 10.545], [7.913, 1.442, 0.266], [9.947, 2.945, 6.025], [1.004, 7.474, 1.033], [6.298, 0.582, 3.595], [1.066, 2.266, 4.654], [7.844, 2.157, 2.532], [10.435, 9.757, 4.021], [8.088, 0.248, 9.098]], "N": [[8.914, 9.788, 8.962], [5.688, 3.764, 10.4], [6.039, 7.257, 3.744], [2.079, 6.607, 1.465], [6.335, 8.718, 5.584], [7.204, 2.256, 1.217], [0.213, 3.351, 5.038], [4.275, 5.49, 0.694], [3.562, 2.838, 9.438], [1.462, 1.203, 5.551], [3.512, 10.459, 6.197]], "O": [[9.283, 1.553, 0.144], [2.277, 9.374, 8.539], [5.681, 0.288, 4.915], [3.509, 3.019, 4.667], [2.123, 7.007, 4.4], [5.064, 9.109, 10.405], [6.082, 10.417, 2.61], [10.654, 7.769, 1.884], [3.026, 1.787, 7.368], [6.992, 2.509, 6.166], [2.927, 5.124, 5.669], [10.618, 8.096, 8.284], [6.495, 4.417, 1.897], [5.133, 4.743, 4.752], [0.944, 8.067, 10.497], [3.326, 5.052, 3.264], [7.7, 5.555, 5.554], [8.092, 1.309, 8.234], [10.573, 10.032, 5.325], [0.264, 10.442, 2.908], [7.393, 5.304, 8.049], [2.293, 9.497, 2.003], [4.492, 8.337, 8.186], [3.731, 2.611, 1.997], [1.519, 2.174, 3.31], [8.708, 6.762, 2.934], [3.643, 0.534, 3.72], [3.484, 7.385, 10.114], [8.675, 7.738, 6.757], [8.261, 7.121, 9.208], [0.314, 5.458, 8.29], [4.246, 0.386, 0.525], [0.415, 0.187, 7.512], [9.164, 2.385, 2.714], [5.199, 3.782, 7.959], [6.167, 6.212, 9.938], [0.777, 0.064, 0.633], [9.555, 8.706, 3.769], [9.341, 3.713, 6.939], [2.23, 7.044, 6.804], [2.189, 5.201, 9.507], [4.488, 0.114, 8.801], [1.427, 3.293, 8.248], [4.338, 9.072, 4.191], [7.288, 0.486, 10.21], [10.364, 5.712, 5.358], [7.112, 1.657, 3.602], [0.724, 5.045, 3.339], [1.097, 3.263, 0.728], [7.688, 10.602, 6.156], [4.331, 7.558, 1.771], [9.507, 1.646, 5.948]], "Si": [[8.969, 8.285, 8.266], [3.198, 2.083, 3.394], [8.049, 1.402, 6.637], [1.987, 6.031, 3.087], [3.711, 9.775, 7.78]], "Zr": [[3.028, 3.745, 0.476], [10.692, 1.899, 1.527], [9.33, 5.671, 7.075], [7.863, 7.367, 4.749], [6.304, 4.285, 6.412], [4.322, 9.603, 1.955], [5.27, 5.713, 2.738], [0.359, 9.948, 9.258], [1.764, 7.131, 8.717]]}}, "structure_relaxed_by_dft": {"cubic_cell_side_angstrom": 10.69, "positions_angstrom": {"B": [[2.676, 2.663, 8.303], [4.454, 8.193, 9.555], [5.485, 8.298, 4.514], [2.664, 1.007, 6.323], [3.535, 6.773, 0.829], [4.152, 10.367, 4.823], [3.683, 4.444, 4.668], [9.647, 7.662, 2.759], [4.669, 10.474, 10.109], [0.161, 4.736, 4.547], [1.283, 4.574, 8.692], [1.176, 10.109, 1.858], [7.247, 6.173, 9.063], [0.445, 0.322, 6.159], [6.42, 3.399, 0.907], [4.881, 3.345, 9.194], [2.426, 6.424, 5.616], [6.567, 10.056, 5.662], [5.412, 5.219, 10.53], [7.871, 1.4, 0.285], [9.954, 2.95, 6.023], [1.016, 7.471, 1.026], [6.287, 0.588, 3.622], [1.062, 2.272, 4.649], [7.824, 2.167, 2.547], [10.435, 9.741, 4.045], [8.082, 0.253, 9.107]], "N": [[8.896, 9.78, 8.985], [5.704, 3.765, 10.373], [6.046, 7.251, 3.748], [2.092, 6.603, 1.451], [6.343, 8.701, 5.582], [7.187, 2.24, 1.227], [0.206, 3.361, 5.022], [4.276, 5.475, 0.675], [3.557, 2.831, 9.419], [1.445, 1.217, 5.56], [3.493, 10.451, 6.186]], "O": [[9.254, 1.441, 0.184], [2.273, 9.385, 8.554], [5.666, 0.272, 4.935], [3.472, 3.018, 4.655], [2.103, 7.016, 4.387], [5.082, 9.099, 10.397], [6.107, 10.399, 2.639], [10.674, 7.755, 1.897], [3.064, 1.815, 7.326], [6.992, 2.513, 6.199], [2.926, 5.138, 5.66], [10.623, 8.127, 8.284], [6.51, 4.421, 1.868], [5.12, 4.724, 4.732], [0.947, 8.074, 10.489], [3.323, 5.059, 3.256], [7.684, 5.544, 5.574], [8.151, 1.328, 8.258], [10.546, 10.032, 5.349], [0.286, 10.41, 2.932], [7.394, 5.275, 8.056], [2.324, 9.468, 2.001], [4.485, 8.339, 8.172], [3.732, 2.618, 1.985], [1.511, 2.162, 3.295], [8.686, 6.762, 2.895], [3.648, 0.533, 3.711], [3.492, 7.376, 10.103], [8.676, 7.74, 6.748], [8.29, 7.092, 9.179], [0.32, 5.48, 8.271], [4.266, 0.384, 0.533], [0.415, 0.211, 7.534], [9.148, 2.391, 2.723], [5.147, 3.843, 7.95], [6.164, 6.225, 9.921], [0.808, 0.072, 0.668], [9.562, 8.683, 3.777], [9.348, 3.706, 6.951], [2.25, 7.067, 6.798], [2.169, 5.201, 9.529], [4.494, 0.119, 8.793], [1.442, 3.315, 8.202], [4.33, 9.052, 4.191], [7.223, 0.49, 10.181], [10.316, 5.715, 5.34], [7.081, 1.682, 3.622], [0.708, 5.064, 3.319], [1.076, 3.241, 0.692], [7.663, 10.609, 6.201], [4.354, 7.536, 1.767], [9.512, 1.639, 5.944]], "Si": [[8.974, 8.298, 8.255], [3.194, 2.074, 3.374], [8.058, 1.412, 6.661], [1.985, 6.035, 3.071], [3.698, 9.78, 7.773]], "Zr": [[3.012, 3.75, 0.462], [10.676, 1.897, 1.539], [9.316, 5.665, 7.087], [7.876, 7.34, 4.745], [6.274, 4.285, 6.407], [4.353, 9.572, 1.957], [5.292, 5.704, 2.734], [0.358, 9.97, 9.285], [1.765, 7.148, 8.708]]}}, "notes_on_the_results": {"known_limit": "Over the 6 cells of amorphous B₆₆Zr₂₂Si₁₂ oxynitride with 17% N, 8 of the 159 B atoms have only two neighbours. The learned potential's fast quench often leaves such atoms, so boron's coordination here, and the properties that depend on it, needn't be a real glass's."}, "run_times": ["melt and quench on the learned potential PET-MAD-S 1.6 (with VASP's single points, to correct its pressure), 6 runs (99 to 104 atoms): 7,046 to 7,620 s each on 4 vCPUs (AMD EPYC).", "r²SCAN+rVV10 relaxation in VASP, 6 runs (99 to 104 atoms): 336 to 772 s each on 16 vCPUs (AMD EPYC, Intel Xeon).", "r²SCAN response to a field in VASP, 4 runs (99 to 104 atoms): 966 to 1,431 s each on 16 vCPUs (AMD EPYC, Intel Xeon).", "r²SCAN+rVV10 force constants in VASP, 4 runs (99 to 104 atoms): 399 to 1,065 s each on 16 vCPUs (AMD EPYC, Intel Xeon).", "r²SCAN+rVV10 elastic constants in VASP, 6 runs (99 to 104 atoms): 737 to 1,252 s each on 16 vCPUs (AMD EPYC, Intel Xeon).", "HSE06 levels in VASP, 4 runs (99 to 104 atoms): 103 to 183 s each on 16 vCPUs (AMD EPYC, Intel Xeon).", "r²SCAN optical spectrum in VASP, 4 runs (99 to 104 atoms): 404 to 675 s each on 16 vCPUs (AMD EPYC, Intel Xeon)."]}